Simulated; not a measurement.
{"formula": "Sr2Cu(HSeO3)2(SeO3)2", "space_group": "P-1", "property": "electric field gradients and quadrupole couplings", "method": {"name": "r²SCAN+U (U = 3 eV on Cu)", "program": "dft", "known_error": "In our tests on 74 crystals, none a known magnet or with a U, 83 quadrupole couplings lay typically 10% from the measured ones, but small ones can be far off, and in four salts with nearly degenerate d orbitals Fe's Mössbauer splittings were mostly 1.6 to 3 times too large."}, "notes": ["The gradients are for atoms at rest. Vzz is the tensor's principal value of largest size. A coupling is the size of eQVzz/h, for the isotope's tabulated quadrupole moment Q (Stone, IAEA, INDC(NDS)-0833, 2021). A site's number counts its element's sites in the structure's order.", "The gradients are those of the magnetic state, whose order, uneven filling of the orbitals or slight distortion can give a site a gradient or an asymmetry that the structure's symmetry forbids. Where it makes a site's atoms differ, the largest is given. An NQR line leaves out the hyperfine field of that order, which would split it.", "Our tests had no ²H. Where water or a CH₃, NH₃ or NH₄ group turns, a measured coupling is an average, and can be far smaller.", "The remaining notes are on the crystal's structure and ground state.", "In our tests on ten oxides and oxychlorides of divalent Cu, the gap in r²SCAN with a U missed measured ones by 0.4 eV on average, and was from 1.0 too narrow to 0.4 too wide.", "r²SCAN+U can choose the wrong magnetic order, or give one to a crystal that really has none."], "caution": "The crystal's structure or ground state is in some doubt; see the notes after the results.", "values": {"sites": {"Sr": {"Vzz_1e21_V_per_m2": 4.79, "asymmetry": 0.29, "isotope": "87Sr", "quadrupole_coupling_size_MHz": 35.3, "highest_NQR_line_MHz": 5.85}, "Cu": {"Vzz_1e21_V_per_m2": -9.09, "asymmetry": 0.04, "Vzz_axis": "at 89° to its shortest bond (to O)", "isotope": "63Cu", "quadrupole_coupling_size_MHz": 48.3, "highest_NQR_line_MHz": 24.2}, "H": {"Vzz_1e21_V_per_m2": 3.37, "asymmetry": 0.12, "isotope": "2H", "quadrupole_coupling_size_MHz": 0.233, "highest_NQR_line_MHz": 0.182}, "Se1": {"Vzz_1e21_V_per_m2": -36.9, "asymmetry": 0.43}, "Se2": {"Vzz_1e21_V_per_m2": -35.8, "asymmetry": 0.17}, "O1": {"Vzz_1e21_V_per_m2": 13.9, "asymmetry": 0.23, "isotope": "17O", "quadrupole_coupling_size_MHz": 8.58, "highest_NQR_line_MHz": 2.55}, "O2": {"Vzz_1e21_V_per_m2": 13.8, "asymmetry": 0.21, "isotope": "17O", "quadrupole_coupling_size_MHz": 8.53, "highest_NQR_line_MHz": 2.54}, "O3": {"Vzz_1e21_V_per_m2": 13.0, "asymmetry": 0.54, "isotope": "17O", "quadrupole_coupling_size_MHz": 8.03, "highest_NQR_line_MHz": 2.29}, "O4": {"Vzz_1e21_V_per_m2": 13.4, "asymmetry": 0.39, "isotope": "17O", "quadrupole_coupling_size_MHz": 8.27, "highest_NQR_line_MHz": 2.41}, "O5": {"Vzz_1e21_V_per_m2": 14.4, "asymmetry": 0.16, "isotope": "17O", "quadrupole_coupling_size_MHz": 8.9, "highest_NQR_line_MHz": 2.65}, "O6": {"Vzz_1e21_V_per_m2": -13.5, "asymmetry": 0.74, "isotope": "17O", "quadrupole_coupling_size_MHz": 8.35, "highest_NQR_line_MHz": 2.31}}}, "structure": {"cell": {"a": 5.277, "b": 6.988, "c": 9.129, "alpha": 67.13, "beta": 75.51, "gamma": 80.35}, "sites": [["Sr", "2i", 0.1692, 0.192, 0.559], ["Cu", "1a", 0, 0, 0], ["H", "2i", 0.37, 0.5948, 0.2422], ["Se", "2i", 0.1956, 0.5479, 0.7789], ["Se", "2i", 0.3999, 0.0325, 0.1856], ["O", "2i", 0.1265, 0.532, 0.6154], ["O", "2i", 0.1322, 0.7973, 0.757], ["O", "2i", 0.2045, 0.8663, 0.1707], ["O", "2i", 0.3059, 0.1146, 0.8374], ["O", "2i", 0.3357, 0.9614, 0.3884], ["O", "2i", 0.4468, 0.4497, 0.2789]], "relaxed_in": "r²SCAN+U (U = 3 eV on Cu)", "starting_structure": "a calculated one from the Materials Project"}, "ground_state": {"method": "r²SCAN+U", "program": "dft", "energy_above_hull_meV_per_atom": 0, "magnetic_order": "antiferromagnetic"}, "notes_on_the_results": {"notes": ["By Löwdin's projections, Cu's d orbitals hold 9.27 electrons, and dxy + dx²−y² − (dxz + dyz)/2 − dz² is −0.63, with z along the axis of Vzz. These counts move charge from anions to cations, so they compare only between sites with like neighbours, and to about 0.03 electron. A positive imbalance makes Vzz more positive, but uneven p orbitals, which aren't counted, often outweigh it.", "The remaining notes are on the crystal's structure and ground state.", "Learned potentials relaxed some other structures of this formula and put them higher, and DFT didn't calculate them, so one may still be lower.", "The electrons with a U may settle in several states, and this is the lowest that a search found in this cell."]}, "run_times": {"this_property": ["r²SCAN+U single point with electric field gradients (42 atoms, 72 k-points, spin-polarised): 77 s on 16 vCPUs (AMD EPYC).", "r²SCAN+U single point (42 atoms, 72 k-points, spin-polarised): 91 s on 16 vCPUs (AMD EPYC).", "Together these used 45 vCPU-minutes."]}}